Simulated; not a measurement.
{"formula": "Zr2Pt2GaBi", "space_group": "I-42d", "property": "point defect", "of": {"defect": "C on Bi's site"}, "method": {"name": "HSE06 supercell at one k-point, with the atoms held where r²SCAN left them after a search in PBEsol, and corrected for its size", "program": "VASP 6.6.1, with our DFT code for the band gap and the permittivities, and pydefect 0.10.1 for the correction"}, "notes": ["Charges from +1 to −1 were calculated, in a supercell of 60 atoms whose images lie 11.9 Å apart. There, at one mean-value k-point, away from Γ, VASP relaxed ten defect structures with PBEsol, and then, with r²SCAN, the best at each charge that the defect held. A relaxation stops, often at its first step in the second functional, once it is predicted to gain under 4 meV more in the first or 8 meV in the second, and that gain is counted. One that runs out of steps may have up to 50 meV left. The size correction (after Kumagai and Oba) uses a static permittivity of 22.", "Only the nearest neighbours are listed, so longer bonds may be left out.", "The remaining notes are on the crystal's structure and ground state.", "In an intermetallic compound, boride, carbide or silicide of a transition metal, the gap in r²SCAN can be too wide as well as too narrow.", "With spin–orbit coupling a gap in r²SCAN is usually too narrow, so it needn't be nearer the real one than the gap without."], "caution": "Some of these results are doubtful; see the notes after them.", "values": {"host_band_gap_eV": 1.25}, "structure": {"cell": {"a": 6.359, "c": 12.672}, "sites": [["Zr", "8c", 0, 0, 0.2442], ["Pt", "8d", 0.2343, 0.25, 0.125], ["Ga", "4a", 0, 0, 0], ["Bi", "4b", 0, 0, 0.5]], "relaxed_in": "r²SCAN", "starting_structure": "a calculated one from the Open Quantum Materials Database"}, "ground_state": {"method": "r²SCAN", "program": "our DFT code", "energy_above_hull_meV_per_atom": 0, "magnetic_order": "none"}, "notes_on_the_results": {"notes": ["VASP then ran HSE06 on three of the defect's structures and on the perfect cell, with the atoms held. Those are the states that were stable in r²SCAN or might become so, and the hybrid hasn't tested any other charge. The valence-band top is the perfect cell's highest level, moved by r²SCAN's step from its k-point to the true top, and the gap of 1.2 eV is HSE06's by our DFT code. These values leave out spin–orbit coupling, which narrows the ground state's gap by 0.14 eV.", "A carrier is widely spread in the hybrid. In so small a cell its exchange with itself and the size correction then make its level too deep, so that isn't settled. In our tests such acceptors came out 0.15 to 0.35 eV deeper than measured.", "As the Fermi level rises through the gap, the defect's charge seems to go from +1 to 0, then −1. (+1/0) isn't settled, and came out 0.15 eV above the valence-band top and 1.10 eV below the conduction-band bottom. (0/−1) isn't settled, and came out 0.20 eV above the valence-band top and 1.05 eV below the conduction-band bottom.", "Counting from the valence-band top, the study from r²SCAN's energies, in the same gap, has (0/−1) shallow, about 0.037 eV from the valence-band top by a hydrogen-like model.", "At a charge of −1, it has 4 Pt at 2.66 to 2.73 Å and 6 Zr at 3.00 to 3.15 Å, where Bi had 4 Pt at 2.81 Å and 6 Zr at 3.18 to 3.24 Å. At a charge of 0, with one unpaired electron and 55% of the atoms' spin on four Zr, it has 3 Pt at 2.20 to 2.82 Å and 3 Zr at 2.55 to 2.91 Å, where Bi had 4 Pt at 2.81 Å and 6 Zr at 3.18 to 3.24 Å (of which 3 Zr are now 3.48 to 3.91 Å away and 1 Pt is now 3.66 Å away), and lies 0.9 Å off the site. At a charge of +1, it has 3 Pt at 2.13 to 2.78 Å and 3 Zr at 2.58 to 2.80 Å, where Bi had 4 Pt at 2.81 Å and 6 Zr at 3.18 to 3.24 Å (of which 3 Zr are now 3.65 to 3.97 Å away and 1 Pt is now 3.76 Å away), and lies 1.0 Å off the site.", "At a charge of +1 and 0 a carrier has a wide orbital, which in so small a cell gains up to 0.10 eV too much by exchange with itself, so it may be bound that much less."], "on_the_method": {"known_error": "Only two deep acceptors' levels were checked, which were 0.06 and 0.13 eV deeper than measured."}}, "run_times": {"this_property": ["Our DFT code, r²SCAN single point (12 atoms, 32 k-points): 12 s on 4 vCPUs (AMD EPYC).", "Our DFT code, HSE06 single point with band energies (12 atoms, 75 k-points, bands at 1 k-point): 83 s on 16 vCPUs (AMD EPYC).", "Our DFT code, r²SCAN single point with band energies (12 atoms, 75 k-points, bands at 4 k-points): 15 s on 4 vCPUs (AMD EPYC).", "Our DFT code, r²SCAN DFPT Γ-point phonons, permittivity and Born charges with their ground state (12 atoms, 5×5×5 k-mesh, further k-points of its own for the field's response): 84 s on 16 vCPUs (AMD EPYC).", "pydefect, finite-size charge corrections, 11 runs: 2 to 3 s each on 4 vCPUs (AMD EPYC), summing to 28 s.", "Its runs, timed or not, include those on the perfect crystal, and the semilocal search for the defect's structures."]}}